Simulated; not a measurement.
{"formula": "Y5Ru4In", "space_group": "P4/mmm", "property": "electric field gradients and quadrupole couplings", "method": {"name": "r²SCAN", "program": "dft", "known_error": "In our tests on 74 crystals, 83 quadrupole couplings of various elements lay typically 10% from the measured ones, and within 25% four times in five, though small ones can be far off."}, "notes": ["The gradients are for atoms at rest. Vzz is the tensor's principal value of largest size. A coupling is the size of eQVzz/h, for the isotope's tabulated quadrupole moment Q (Stone, IAEA, INDC(NDS)-0833, 2021). A site's number counts its element's sites in the structure's order.", "Spin–orbit coupling is left out, which can move the gradients at and beside In. In our tests it moved some heavy elements' by next to nothing, and Bi's in Bi₂Se₃ by over half."], "caution": "Some of these results are doubtful; see the notes after them.", "structure": {"cell": {"a": 3.427, "c": 17.873}, "sites": [["Y", "1a", 0, 0, 0], ["Y", "2g", 0, 0, 0.1877], ["Y", "2g", 0, 0, 0.3741], ["Ru", "2h", 0.5, 0.5, 0.095], ["Ru", "2h", 0.5, 0.5, 0.2859], ["In", "1d", 0.5, 0.5, 0.5]], "relaxed_in": "r²SCAN", "starting_structure": "a calculated one from the Alexandria database"}, "values": {"sites": {"Y1": {"Vzz_1e21_V_per_m2": 0.47, "asymmetry": 0.0}, "Y2": {"Vzz_1e21_V_per_m2": null}, "Y3": {"Vzz_1e21_V_per_m2": 2.27, "asymmetry": 0.0}, "Ru1": {"Vzz_1e21_V_per_m2": -0.45, "asymmetry": 0.0, "isotope": "101Ru", "quadrupole_coupling_size_MHz": 5.03, "highest_NQR_line_MHz": 1.51}, "Ru2": {"Vzz_1e21_V_per_m2": 2.59, "asymmetry": 0.0, "isotope": "101Ru", "quadrupole_coupling_size_MHz": 28.8, "highest_NQR_line_MHz": 8.65}, "In": {"Vzz_1e21_V_per_m2": -4.91, "asymmetry": 0.0, "Vzz_axis": "along c", "isotope": "115In", "quadrupole_coupling_size_MHz": 91.6, "highest_NQR_line_MHz": 15.3}}}, "ground_state": {"method": "r²SCAN", "program": "dft", "energy_above_hull_meV_per_atom": 17, "magnetic_order": "none"}, "notes_on_the_results": {"notes": ["In 10²¹ V/m², Vzz comes out as +0.29 (asymmetry 0.00) at Y2. That isn't given as a value, since it changes much with the k-points.", "By Löwdin's projections, In's p orbital along the axis of Vzz holds 0.87 electrons, and the two across it 0.73 each on average. These counts move charge from anions to cations, so they compare only between sites with like neighbours, and to about 0.03 electron. In our tests an imbalance of under 0.2 electron followed the gradient poorly.", "At Y1, Y3, Ru1 and Ru2, a coarser mesh of k-points may change the gradient by up to a quarter, or by 0.04 × 10²¹ V/m² where it is small."]}, "run_times": {"this_property": ["r²SCAN single point with electric field gradients, 2 runs (10 atoms): 11 s (900 k-points) and 19 s (1,944 k-points) on 16 vCPUs (AMD EPYC).", "r²SCAN single point (10 atoms, 400 k-points): 31 s on 4 vCPUs (AMD EPYC).", "Together these used 10 vCPU-minutes."]}}